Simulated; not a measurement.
{"formula": "Ta9VO25", "space_group": "I-4", "property": "Seebeck coefficient against doping and temperature", "of": {"carriers": "electrons"}, "method": {"name": "Boltzmann equation at a constant relaxation time, on HSE06's bands with spin–orbit coupling, as our own script fitted them to its levels and r²SCAN's", "program": "The DFT code and BoltzTraP2 26.3.1", "known_error": "In our only tests with gaps over 1 eV in r²SCAN, on three oxides and TiCoSb, whose gaps reach 2.2 eV, it fell short of all 14 measured coefficients, typically by a third. Our checks add no k-points between the lines that a note describes, so a value can occasionally be off by several times what they show, above all where many bands cross near an edge, as in a supercell."}, "notes": ["Each mass is that of one parabolic band with as many electrons and the same conductivity or Seebeck coefficient.", "While one sign of carrier conducts, the coefficient depends on how the relaxation time changes with energy, and not on its length. The second set of values has scattering in proportion to the density of states, which in doped crystals missed measurements by more, nearly always falling short, and sometimes had the wrong sign.", "The highest power factor is sought among the dopings of 10¹⁷ to 10²¹ per cm³ that give the coefficient the carriers' own sign, and leave the Fermi level within 0.5 eV of the gap.", "Doping only moves the Fermi level in the static crystal's bands, which is crude at 10²¹ per cm³. Phonon drag and polarons are left out, and whether the crystal can be so doped or so heated isn't calculated.", "The remaining notes are on the crystal's structure and ground state.", "In our tests on thirteen oxides of pentavalent V, the gap in r²SCAN was from 13% narrower than the measured one to 30% wider, and more often wider."], "caution": "Some of these results are doubtful; see the notes after them.", "values": {"net_doping_per_cm3": [1e+18, 1e+19, 1e+20, 1e+21], "seebeck_coefficient_microvolt_per_K": {"300 K": [-602, -404, -203, -32], "600 K": [-648, -450, -250, -69], "900 K": [-682, -484, -286, -100]}, "seebeck_coefficient_with_scattering_by_density_of_states_microvolt_per_K": {"300 K": [-616, -418, -218, -20], "600 K": [-657, -458, -258, -45], "900 K": [-676, -478, -277, -67]}, "seebeck_coefficient_by_axis_microvolt_per_K": {"a": {"300 K": [-562, -363, -156, -165], "600 K": [-640, -442, -250, -184], "900 K": [-734, -536, -345, -187]}, "c": {"300 K": [-608, -410, -209, -23], "600 K": [-649, -450, -250, -53], "900 K": [-676, -478, -278, -83]}}, "conductivity_over_relaxation_time_1e18_per_ohm_m_s": {"300 K": [0.013, 0.13, 1.3, 8.3], "600 K": [0.011, 0.11, 1.1, 8.3], "900 K": [0.0096, 0.096, 0.94, 7.6]}, "conductivity_over_relaxation_time_by_axis_1e18_per_ohm_m_s": {"a": {"300 K": [0.0025, 0.025, 0.22, 0.82], "600 K": [0.0016, 0.016, 0.15, 1.6], "900 K": [0.0016, 0.016, 0.15, 1.9]}, "c": {"300 K": [0.034, 0.34, 3.3, 23], "600 K": [0.03, 0.3, 2.9, 22], "900 K": [0.026, 0.26, 2.5, 19]}}, "fermi_level_above_the_conduction_band_bottom_eV": {"300 K": [-0.13, -0.07, -0.01, 0.16], "600 K": [-0.3, -0.18, -0.06, 0.16], "900 K": [-0.49, -0.31, -0.12, 0.13]}, "conductivity_mass_in_electron_masses": {"300 K": [2.2, 2.2, 2.2, 3.4], "600 K": [2.6, 2.6, 2.6, 3.4], "900 K": [2.9, 2.9, 3.0, 3.7]}, "seebeck_mass_in_electron_masses": {"300 K": [2.3, 2.3, 2.1, 1.1], "600 K": [1.7, 1.6, 1.6, 1.2], "900 K": [1.4, 1.4, 1.4, 1.2]}, "highest_power_factor_over_relaxation_time_1e10_W_per_m_K2_s": {"300 K": 5.2, "600 K": 7.5, "900 K": 9.9}, "doping_at_that_power_factor_per_cm3": {"300 K": 1e+20, "600 K": 2e+20, "900 K": 3e+20}, "seebeck_coefficient_at_that_power_factor_microvolt_per_K": {"300 K": -186, "600 K": -183, "900 K": -181}, "gap_of_these_bands_eV": 4.06}, "structure": {"cell": {"a": 15.734, "c": 3.828}, "sites": [["Ta", "2a", 0, 0, 0], ["Ta", "8g", 0.1033, 0.2201, 0.9984], ["Ta", "8g", 0.1184, 0.6764, 0.997], ["V", "2c", 0, 0.5, 0.25], ["O", "2b", 0, 0, 0.5], ["O", "8g", 0.0114, 0.7211, 0.9954], ["O", "8g", 0.052, 0.1157, 0], ["O", "8g", 0.0563, 0.4275, 0.4885], ["O", "8g", 0.1128, 0.2524, 0.4975], ["O", "8g", 0.1475, 0.6585, 0.5024], ["O", "8g", 0.1767, 0.7833, 0.0066]], "relaxed_in": "r²SCAN", "starting_structure": "a calculated one from the Materials Project"}, "ground_state": {"method": "r²SCAN", "program": "dft", "energy_above_hull_meV_per_atom": 0, "magnetic_order": "none"}, "notes_on_the_results": {"notes": ["The bands are r²SCAN's, corrected by a fit to HSE06's own levels at 38 k-points. Near the edges the fit misses a point that is left out of it by about 4 meV, on average.", "The bands have a gap of 4.06 eV.", "Within 0.3 eV of their bottom, the conduction bands have minima at the zone-boundary point k = (0.5, 0.5, 0) (one valley) and at Γ (one valley, 0.15 eV higher). Here k is in the reciprocal axes of the conventional cell. Valleys with a barrier of under 15 meV between them count as one. Where two bands cross, the interpolation can make the crossing look like a valley.", "The sums count the calculated bands' states within 1.2 eV of the band edges, with BoltzTraP2's limit on the Fermi function's argument (fd._FD_XMAX) set to 60. For the second set, our script finds the mean squared velocity at each energy in bins of 0.005 meV, on up to eight randomly shifted k-meshes.", "BoltzTraP2 interpolated the bands from 347 k-points that symmetry leaves distinct, and misses further points near the edges by about 1 meV. The crystal's lattice planes lie up to 11.1 Å apart, so each k-point near a band edge was put on a line of 16 across the zone, at right angles to those planes. As a check, the sums were repeated with lines of half as many, with other random shifts. That changes the given tables of Seebeck coefficients and conductivities by 3% or less, with a coefficient's size taken as at least 86 μV/K and at most 500.", "The values without an axis are for grains of all orientations side by side. It can conduct under 5% as well in the plane of a and b as it does at best, so the coefficient there is of little use."]}, "run_times": {"this_property": ["r²SCAN+SOC single point with band energies, 11 runs (35 atoms, 24 k-points): from 43 s (bands at 8 k-points) to 6.1 min (bands at 49 k-points) on 16 vCPUs, summing to 26 min.", "Gaussian-process model of a hybrid's correction to the bands, 3 runs: 1 to 2 s each on 4 vCPUs (Intel Xeon), summing to 4 s.", "HSE06+SOC single point with band energies, 5 runs (35 atoms, 24 k-points, bands at 6 k-points, light settings): 15 to 18 min each on 16 vCPUs (AMD EPYC), summing to 82 min.", "BoltzTraP2, band interpolation and Boltzmann transport, 2 runs (35 atoms, 52 bands): 42 s (143 irreducible k-points) and 55 s (347 irreducible k-points) on 4 vCPUs (AMD EPYC).", "BoltzTraP2, band interpolation and search for valleys (35 atoms, 52 bands, 59 irreducible k-points): 5 s on 4 vCPUs (AMD EPYC).", "Together these used 29 vCPU-hours."]}}